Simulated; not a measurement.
{"formula": "Er2Pd2In", "space_group": "P4/mbm", "property": "surface energy and work function", "of": {"face": "(1 1 0)", "terminations": ["Er, with 2 In at 0.83 Å beneath it as cut", "Pd, with Er2Pd2 at 1.39 Å beneath it as cut"]}, "method": {"name": "r²SCAN on a slab", "program": "our DFT code", "known_error": "In our r²SCAN tests, work functions were 0.2 eV too low on average and up to 0.7 (37 faces of 16 crystals), and five elements' mean surface energies within 21% of measurement; compounds' are untested."}, "notes": ["The surface stress is rough: in our test on one face of a metal, it went from 0.8 to 1.9 N/m with the mesh and the thickness.", "The cut breaks 15.3 Er–Pd (2.81 to 2.95 Å), 10.2 Er–In (3.36 Å) and 10.2 Pd–In (3.02 Å) bonds per nm², for the two new faces together.", "The slab's two sides differ, so its energy and stress are their means, and any pair of numbers is in the order of the terminations.", "The slab is bare and stoichiometric. A learned potential (PET-OMat) chose its cut and starting positions, from which r²SCAN relaxed it, with its middle held. A reconstruction may have been missed, and no other thickness was tried.", "The remaining notes are on the crystal's structure and ground state.", "Er is calculated as trivalent, with its 4f electrons held in the core, so their moment and levels are left out. Its PAW file is pslibrary's, regenerated with an added f projector that was set by agreement with VASP."], "caution": "The crystal's structure or ground state is in some doubt; see the notes after the results.", "values": {"mean_surface_energy_J_per_m2": 1.37, "work_function_eV": [3.53, 4.03], "mean_tensile_surface_stress_averaged_over_directions_N_per_m": 1.1, "outer_atoms_move_out_from_slab_middle_A": [{"Er": -0.19}, {"Pd": -0.08}]}, "structure": {"cell": {"a": 7.67, "c": 3.606}, "sites": [["Er", "4g", 0.1731, 0.6731, 0], ["Pd", "4h", 0.372, 0.872, 0.5], ["In", "2b", 0, 0, 0.5]], "relaxed_in": "r²SCAN", "starting_structure": "a calculated one from the Materials Project", "slab": {"atoms": 30, "thickness_A": 16.3, "surface_cell": {"a": 3.61, "b": 10.85, "gamma": 90.0}}}, "ground_state": {"method": "r²SCAN", "program": "our DFT code", "energy_above_hull_meV_per_atom": 0, "magnetic_order_without_4f_moments": "none"}, "notes_on_the_results": {"notes": ["Another cut of this face gives 1.41 J/m².", "The remaining notes are on the crystal's structure and ground state.", "Learned potentials relaxed some other structures of this formula and put them higher, and DFT didn't calculate them, so one may still be lower."]}, "run_times": {"this_property": ["The learned potential PET-OMat, first guess at the structure, which DFT may not use (10 atoms): 7 s on 4 vCPUs (AMD EPYC).", "The learned potential PET-OMat, screening and relaxations of candidate slabs, 3 runs (at most 112 atoms): from 26 s (1 face) to 3.3 min (10 faces) on 16 vCPUs (AMD EPYC), summing to 4.3 min.", "Our DFT code, r²SCAN relaxation in a fixed cell, 5 runs (cell with vacuum): from 61 s (20 atoms, 50 k-points, 5 steps) to 3.3 min (30 atoms, 40 k-points, 5 steps) on 16 vCPUs (Intel Xeon), summing to 9.5 min.", "Our DFT code, r²SCAN single point, 9 runs: from 16 s (20 atoms, 540 k-points) to 2.3 min (30 atoms, 75 k-points, cell with vacuum) on 16 vCPUs, summing to 11 min.", "Together these used 6.6 vCPU-hours.", "These runs were for 5 cuts of its faces together."]}}